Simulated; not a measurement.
{"formula": "Sr6P3O", "space_group": "Cmc2_1", "property": "electric field gradients and quadrupole couplings", "method": {"name": "r²SCAN+rVV10", "program": "dft", "known_error": "In our tests on 74 crystals, none a known magnet or with a U, 83 quadrupole couplings lay typically 10% from the measured ones, but small ones can be far off, and in four salts with nearly degenerate d orbitals Fe's Mössbauer splittings were mostly 1.6 to 3 times too large."}, "notes": ["The gradients are for atoms at rest. Vzz is the tensor's principal value of largest size. A coupling is the size of eQVzz/h, for the isotope's tabulated quadrupole moment Q (Stone, IAEA, INDC(NDS)-0833, 2021). A site's number counts its element's sites in the structure's order.", "The gradients are those of the magnetic state, whose order, uneven filling of the orbitals or slight distortion can give a site a gradient or an asymmetry that the structure's symmetry forbids. Where it makes a site's atoms differ, the largest is given. An NQR line leaves out the hyperfine field of that order, which would split it.", "The remaining notes are on the crystal's structure and ground state.", "r²SCAN+rVV10 can give a metal moments that are too large, or that the real one lacks, and can choose the wrong order."], "caution": "Some of these results are doubtful; see the notes after them.", "structure": {"cell": {"a": 11.821, "b": 14.635, "c": 7.122}, "sites": [["Sr", "4a", 0, 0.0394, 0], ["Sr", "4a", 0, 0.2161, 0.4868], ["Sr", "8b", 0.1497, 0.2617, 1.0008], ["Sr", "8b", 0.1563, 0.4812, 0.4711], ["P", "4a", 0, 0.3839, 0.7532], ["P", "8b", 0.1821, 0.1061, 0.6987], ["O", "4a", 0, 0.1809, 0.1563]], "relaxed_in": "r²SCAN+rVV10", "starting_structure": "a calculated one from the Alexandria database"}, "values": {"sites": {"Sr1": {"Vzz_1e21_V_per_m2": -3.64, "asymmetry": 0.89, "isotope": "87Sr", "quadrupole_coupling_size_MHz": 26.9, "highest_NQR_line_MHz": 4.17}, "Sr2": {"Vzz_1e21_V_per_m2": -10.3, "asymmetry": 0.32, "isotope": "87Sr", "quadrupole_coupling_size_MHz": 76.2, "highest_NQR_line_MHz": 12.6}, "Sr3": {"Vzz_1e21_V_per_m2": -6.62, "asymmetry": 0.75, "isotope": "87Sr", "quadrupole_coupling_size_MHz": 48.9, "highest_NQR_line_MHz": 7.76}, "Sr4": {"Vzz_1e21_V_per_m2": 3.98, "asymmetry": 0.77, "isotope": "87Sr", "quadrupole_coupling_size_MHz": 29.4, "highest_NQR_line_MHz": 4.65}, "P1": {"Vzz_1e21_V_per_m2": -1.82, "asymmetry": 0.88}, "P2": {"Vzz_1e21_V_per_m2": -2.19, "asymmetry": 0.97}, "O": {"Vzz_1e21_V_per_m2": -1.21, "asymmetry": 0.03, "Vzz_axis": "at 30° to its shortest bond (to Sr)", "isotope": "17O", "quadrupole_coupling_size_MHz": 0.749, "highest_NQR_line_MHz": 0.225}}}, "ground_state": {"method": "r²SCAN+rVV10", "program": "dft", "energy_above_hull_meV_per_atom": 93, "magnetic_order": "ferromagnetic", "kind_of_order_is_decided_in_this_method": false}, "notes_on_the_results": {"notes": ["Among the atoms of O, Vzz lies along 2 different directions.", "By Löwdin's projections, O's p orbital along the axis of Vzz holds 1.67 electrons, and the two across it 1.66 each on average. These counts move charge from anions to cations, so they compare only between sites with like neighbours, and to about 0.03 electron. In our tests an imbalance of under 0.2 electron followed the gradient poorly.", "At Sr1, Sr2, Sr3, Sr4, P1 and P2, a coarser mesh of k-points may change the gradient by up to a quarter, or by 0.04 × 10²¹ V/m² where it is small.", "Where the asymmetry is near 1, Vzz's sign and axis say little.", "The remaining notes are on the crystal's structure and ground state.", "The magnetic order is undecided, since a rougher run with opposed spins, which are slight within the atomic spheres, ended near or below parallel spins and wasn't followed up."]}, "run_times": {"this_property": ["r²SCAN+rVV10 single point with electric field gradients, 2 runs (20 atoms, spin-polarised): 3.0 min (180 k-points) and 3.6 min (336 k-points) on 16 vCPUs (AMD EPYC).", "r²SCAN+rVV10 single point (20 atoms, 180 k-points, spin-polarised): 4.4 min on 16 vCPUs (AMD EPYC).", "Together these used 2.9 vCPU-hours."]}}